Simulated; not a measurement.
{"formula": "V3Rh7", "space_group": "C2/m", "property": "relaxed structure and formation energy", "method": {"name": "r²SCAN", "program": "dft", "known_error": "On alloys and other crystals with few anions or none in our tests, it missed measured formation enthalpies by 0.05 eV per atom and volumes by 1.5% on average. Its competing phases and elements may have used any of our builds. Put on one zero, their energies agreed within 0.13 meV per atom in nine of ten, but about one magnetic run in fifty ended in another state."}, "notes": ["A learned potential took the relaxation's first steps, and DFT finished it. No distortion of lower symmetry was looked for, except any that an order of spins or orbitals brings, so the crystal may be unstable against one.", "The hull is built from a list of measured and predicted phases of these elements, in the same method. Most of those were relaxed by a learned potential and then loosely by DFT, which in a few left the potential's cell as it was.", "In our tests the cohesive energies of 22 transition metals missed by 0.4 eV per atom on average, and a compound carries its elements' errors in proportion.", "The states at the Fermi level are averaged over about 0.1 eV.", "A label such as V1 counts that element's sites, in the structure's order.", "The formation energy is relative to bcc V and fcc Rh.", "Our list of phases has no other structure of this formula, so none was compared."], "values": {"formation_energy_eV_per_atom": -0.403, "energy_above_hull_meV_per_atom": 24, "cohesive_energy_eV_per_atom": 5.61, "band_gap_eV": 0.0, "states_at_fermi_level_per_eV_per_atom": 0.74, "unenhanced_sommerfeld_coefficient_mJ_per_K2_per_mol_of_atoms": 1.75, "density_g_per_cm3": 10.76, "volume_Å3_per_atom": 13.48, "magnetic_order": "none", "dimensions_of_bonding": 3, "is_polar": false, "nearest_neighbours_Å": {"V–Rh": 2.57}, "neighbours": {"V1": "12 Rh (4 at 2.65, 2 at 2.67 and 6 at 2.72 Å) [cuboctahedron]", "V2": "10 Rh at 2.57 to 2.70 Å and 2 V at 2.91 Å [cuboctahedron]", "Rh1": "4 V (2 at 2.60 and 2 at 2.67 Å) and 8 Rh (4 at 2.66 and 4 at 2.69 Å) [cuboctahedron]", "Rh2": "5 V at 2.57 to 2.72 Å and 7 Rh at 2.66 to 2.75 Å [cuboctahedron]", "Rh3": "5 V (2 at 2.62, 1 at 2.70 and 2 at 2.72 Å) and 7 Rh at 2.65 to 2.71 Å [cuboctahedron]", "Rh4": "4 V (2 at 2.63 and 2 at 2.65 Å) and 8 Rh at 2.65 to 2.71 Å [cuboctahedron]"}, "lowest_mixture_of_other_formulas": [{"formula": "VRh3", "space_group": "P6_3/mmc", "share_of_atoms": 0.8, "formation_energy_eV_per_atom": -0.424, "structure_is_from": "the Materials Project"}, {"formula": "VRh", "space_group": "Cmmm", "share_of_atoms": 0.2, "formation_energy_eV_per_atom": -0.442, "structure_is_from": "the Materials Project"}], "energy_above_that_mixture_meV_per_atom": 24}, "structure": {"cell": {"a": 13.712, "b": 3.784, "c": 5.331, "beta": 102.93}, "sites": [["V", "2a", 0, 0, 0], ["V", "4i", 0.1943, 0, 0.6211], ["Rh", "2c", 0, 0, 0.5], ["Rh", "4i", 0.2037, 0, 0.1199], ["Rh", "4i", 0.3952, 0, 0.6846], ["Rh", "4i", 0.4022, 0, 0.1919]], "relaxed_in": "r²SCAN", "before_relaxation": {"source": "a calculated one from the Alexandria database", "space_group": "C2/m", "cell": {"a": 13.815, "b": 3.831, "c": 5.377, "beta": 103.06}, "sites": [["V", "2a", 0, 0, 0], ["V", "4i", 0.1947, 0, 0.621], ["Rh", "2c", 0, 0, 0.5], ["Rh", "4i", 0.203, 0, 0.1189], ["Rh", "4i", 0.3953, 0, 0.6857], ["Rh", "4i", 0.4018, 0, 0.1932]]}}, "notes_on_the_results": {"notes": ["The VRh₃ in the mixture lies 9 meV per atom below a measured form, which is in space group Pm-3m (COD 1523066).", "The relaxed crystal is itself among the listed phases, one from Alexandria.", "No lower state came from starting with parallel or opposed spins."]}, "run_times": {"relaxation_and_ground_state": ["The learned potential PET-OMat, first guess at the structure, which DFT may not use (10 atoms): 8 s on 4 vCPUs (Intel Xeon).", "r²SCAN single point, 4 runs (10 atoms): from 15 s (240 k-points, light settings) to 22 s (72 k-points, spin-polarised) on 4 vCPUs (AMD EPYC), summing to 70 s.", "r²SCAN single point, 9 runs: from 8 s (10 atoms, 240 k-points, spin-polarised, light settings) to 27 s (20 atoms, 120 k-points, spin-polarised, light settings) on 16 vCPUs (AMD EPYC), summing to 2.3 min.", "r²SCAN relaxation, 2 runs (10 atoms): 15 s (280 k-points, 6 steps) and 20 s (756 k-points, 3 steps) on 16 vCPUs (AMD EPYC).", "r²SCAN single point with band energies (10 atoms, 360 k-points, bands at 432 k-points): 16 s on 16 vCPUs (AMD EPYC).", "Together these used 56 vCPU-minutes."]}}